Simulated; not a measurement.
{"material": "amorphous Si₇₄N₁₇H₉ at 2.413 g/cm³", "nominal_atomic_percent": {"H": 9.0, "N": 17.0, "Si": 74.0}, "how_its_cells_were_made": "Learned potentials (NEPs) cooled 6 melts of about 108 atoms (starting temperature 2800 to 3400 K) at 6.7 to 110 K/ps, at the stated density. Of several coolings of each, the amorphous one of lowest energy was annealed by the learned potential PET-MAD. The amorphous ones were 6 from NEP89. VASP, in r²SCAN+rVV10 without spin, then relaxed each glass's atoms at 0 K. Springs hindered gas molecules from forming while it was hot. The density is an input. So fast a quench leaves far more dangling bonds than a real film has, and the composition may really crystallise or unmix.", "cell": "Number 6 of 6. One cell's values scatter about the glass's.", "atoms_in_the_cell": {"H": 9, "N": 19, "Si": 80}, "structure": {"method": "A learned potential's quench, last relaxed in r²SCAN+rVV10 by our DFT code.", "cubic_cell_side_angstrom": 12.017, "positions_angstrom": {"H": [[10.75, 10.33, 2.79], [0.6, 4.51, 3.39], [1.39, 8.9, 4.13], [7.12, 9.97, 3.54], [11.47, 8.79, 4.29], [6.95, 11.26, 1.86], [4.77, 7.28, 8.3], [9.7, 3.79, 3.45], [1.23, 6.21, 11.87]], "N": [[7.07, 9.77, 6.05], [10.06, 7.61, 1.64], [8.93, 8.37, 4.24], [8.26, 6.0, 2.92], [3.43, 7.21, 0.68], [3.01, 5.62, 7.37], [2.59, 9.23, 8.34], [4.11, 5.88, 4.95], [7.47, 3.33, 2.36], [1.25, 6.83, 2.46], [10.77, 6.25, 4.03], [5.75, 8.92, 1.54], [6.71, 5.1, 4.89], [5.56, 6.16, 2.14], [1.28, 6.25, 5.21], [9.75, 4.76, 1.04], [4.25, 8.58, 6.07], [6.19, 7.66, 4.3], [3.66, 8.11, 3.25]], "Si": [[6.77, 1.95, 11.26], [2.93, 11.19, 5.49], [0.44, 5.95, 3.72], [6.66, 6.15, 3.51], [9.88, 3.91, 8.51], [11.29, 3.9, 6.65], [1.34, 0.07, 0.5], [11.04, 7.09, 10.71], [10.66, 8.93, 0.65], [10.52, 3.48, 0.09], [3.04, 3.59, 10.96], [5.31, 4.94, 5.86], [8.16, 10.88, 7.01], [3.64, 0.36, 1.24], [10.32, 8.91, 5.22], [4.99, 9.71, 10.58], [10.63, 7.5, 6.94], [4.68, 2.68, 6.07], [1.95, 8.41, 2.85], [10.69, 2.07, 5.41], [2.07, 8.06, 9.58], [2.38, 2.91, 5.9], [5.28, 1.71, 8.1], [0.87, 9.76, 1.06], [9.83, 0.03, 0.35], [8.81, 10.1, 11.6], [0.41, 9.1, 10.85], [1.29, 4.28, 9.62], [1.43, 0.9, 4.99], [8.38, 2.25, 5.53], [0.88, 7.33, 6.54], [6.37, 8.78, 8.91], [2.64, 5.29, 5.68], [3.58, 1.5, 9.98], [4.7, 5.19, 10.43], [4.62, 7.6, 1.9], [10.24, 5.65, 5.63], [7.39, 1.92, 3.43], [6.69, 8.96, 0.01], [11.99, 1.0, 8.69], [5.51, 9.55, 6.9], [1.67, 6.15, 8.37], [11.76, 1.36, 3.41], [1.05, 2.92, 7.82], [7.61, 6.79, 9.19], [9.68, 7.85, 9.0], [6.26, 3.25, 1.09], [10.22, 11.56, 3.46], [7.48, 6.77, 11.53], [9.64, 1.63, 8.93], [8.09, 4.57, 5.84], [5.9, 10.29, 2.53], [2.06, 6.13, 1.08], [5.09, 0.17, 11.31], [8.48, 0.26, 2.18], [9.54, 7.13, 3.19], [8.81, 4.42, 2.45], [11.19, 4.73, 10.28], [4.47, 7.58, 4.7], [11.79, 0.3, 6.53], [7.67, 1.11, 7.5], [4.43, 11.61, 7.32], [4.62, 5.81, 8.01], [2.59, 9.06, 6.61], [8.52, 9.87, 9.18], [7.36, 8.84, 4.66], [3.22, 10.64, 9.11], [9.59, 6.42, 0.42], [4.21, 11.52, 3.5], [6.15, 3.46, 9.53], [1.66, 0.1, 10.15], [5.91, 5.42, 0.53], [7.69, 4.67, 8.2], [9.08, 1.81, 11.17], [3.87, 7.56, 10.99], [5.12, 1.64, 4.01], [0.34, 2.24, 1.26], [2.32, 3.72, 1.2], [10.07, 11.07, 5.73], [4.19, 2.55, 2.02]]}}, "density": {"method": "It's an input.", "g_per_cm3": 2.41}, "pressure": {"method": "The static pressure at that density, in r²SCAN+rVV10 by our DFT code.", "known_error": "It was within 1.5 GPa of VASP's in 19 films. It depends on the quench, and isn't a prediction of a deposited film's stress.", "gpa": 0.4}, "thermal_conductivity": {"method": "Calculated by the harmonic theory of Allen and Feldman, in r²SCAN+rVV10 without spin, by our plane-wave PAW DFT code. That relaxed the cell's atoms again at its volume, to 0.003 eV/Å, and found its force constants by perturbation theory, at 500 eV and the k-point (¼, ¼, ¼). They were interpolated to 4×4×4 wavevectors. The long-ranged forces of the Born charges are left out in this cell, where the filled and empty levels at that k-point, which may be a defect's, lie within 0.5 eV, and the levels there are smeared by 0.05 eV. A mode's diffusivity sums its couplings to the others by the heat flux, and we gave that sum's delta function a Gaussian's standard deviation of 1.2 meV, which is four spacings of the lower half of the modes. The modes have Bose–Einstein statistics, and the structure is frozen at every temperature. Anharmonicity, the long free paths of sound waves, any electrons' heat and a film's interfaces are left out.", "known_error": "It failed its check, and can read far too low. For 17 films of silicon nitride, silicon and carbon at room temperature, it gave a median 0.7 of the measured value, and 0.4 to 1.0 for eight in ten. It told them apart no better than one constant does. Hydrogenated silicon came out at a third of the measured value, and a bulk diamond-like carbon at under a tenth. Three carbon films read 0.8 to 1.5 at room temperature, and 0.4 to 0.9 at 100 K.", "cautions": ["Some of these results are doubtful; see the notes after them."], "at_300_k_w_per_m_k": 0.717, "along_x_y_and_z_at_300_k_w_per_m_k": [0.717, 0.663, 0.771], "by_temperature_w_per_m_k": {"100 K": 0.41, "150 K": 0.551, "200 K": 0.634, "250 K": 0.684, "300 K": 0.717, "400 K": 0.754, "500 K": 0.773, "600 K": 0.784}, "notes_on_the_results": {"cautions": ["In this cell, halving or doubling the Gaussian changes the value at 100 K by 16%."]}}, "run_times": ["r²SCAN+rVV10 relaxation, perturbation theory and Allen–Feldman sums in our DFT code (108 atoms): 712 s on 16 vCPUs (AMD EPYC)."]}